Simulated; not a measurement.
{"formula": "La3Zn3Ge2", "space_group": "Cmcm", "property": "electric field gradients and quadrupole couplings", "method": {"name": "r²SCAN", "program": "dft", "known_error": "In our tests on 74 crystals, 83 quadrupole couplings of various elements lay typically 10% from the measured ones, and within 25% four times in five, though small ones can be far off."}, "notes": ["The gradients are for atoms at rest. Vzz is the tensor's principal value of largest size. A coupling is the size of eQVzz/h, for the isotope's tabulated quadrupole moment Q (Stone, IAEA, INDC(NDS)-0833, 2021). A site's number counts its element's sites in the structure's order."], "caution": "Some of these results are doubtful; see the notes after them.", "structure": {"cell": {"a": 4.248, "b": 11.644, "c": 15.966}, "sites": [["La", "4c", 0, 0.0596, 0.25], ["La", "8f", 0, 0.3505, 0.0915], ["Zn", "4c", 0, 0.7834, 0.25], ["Zn", "8f", 0, 0.0717, 0.053], ["Ge", "8f", 0, 0.3526, 0.6163]], "relaxed_in": "r²SCAN", "starting_structure": "a calculated one from the Alexandria database"}, "values": {"sites": {"La1": {"Vzz_1e21_V_per_m2": 4.64, "asymmetry": 0.44, "Vzz_axis": "along b (towards a neighbouring Zn)", "isotope": "139La", "quadrupole_coupling_size_MHz": 23.1, "highest_NQR_line_MHz": 4.85}, "La2": {"Vzz_1e21_V_per_m2": 5.54, "asymmetry": 0.37, "Vzz_axis": "at 82° to its shortest bond (to Ge)", "isotope": "139La", "quadrupole_coupling_size_MHz": 27.6, "highest_NQR_line_MHz": 5.83}, "Zn1": {"Vzz_1e21_V_per_m2": 3.24, "asymmetry": 0.5, "isotope": "67Zn", "quadrupole_coupling_size_MHz": 9.55, "highest_NQR_line_MHz": 2.74}, "Zn2": {"Vzz_1e21_V_per_m2": -3.13, "asymmetry": 0.82, "isotope": "67Zn", "quadrupole_coupling_size_MHz": 9.25, "highest_NQR_line_MHz": 2.52}, "Ge": {"Vzz_1e21_V_per_m2": 4.88, "asymmetry": 0.96, "isotope": "73Ge", "quadrupole_coupling_size_MHz": 23.1, "highest_NQR_line_MHz": 3.55}}}, "ground_state": {"method": "r²SCAN", "program": "dft", "energy_above_hull_meV_per_atom": 56, "magnetic_order": "none"}, "notes_on_the_results": {"notes": ["At Zn1, Zn2 and Ge, a coarser mesh of k-points may change the gradient by up to a quarter, or by 0.04 × 10²¹ V/m² where it is small.", "Where the asymmetry is near 1, Vzz's sign and axis say little."]}, "run_times": {"this_property": ["r²SCAN single point with electric field gradients, 2 runs (16 atoms): 22 s (288 k-points) and 33 s (480 k-points) on 16 vCPUs (Intel Xeon)."]}}